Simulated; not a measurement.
{"formula": "C6H8O4", "space_group": "P1", "property": "electric field gradients and quadrupole couplings", "method": {"name": "r²SCAN+rVV10", "program": "dft", "known_error": "In our tests on 74 crystals, 83 quadrupole couplings of various elements lay typically 10% from the measured ones, and within 25% four times in five, though small ones can be far off."}, "notes": ["The gradients are for atoms at rest. Vzz is the tensor's principal value of largest size. A coupling is the size of eQVzz/h, for the isotope's tabulated quadrupole moment Q (Stone, IAEA, INDC(NDS)-0833, 2021). A site's number counts its element's sites in the structure's order.", "Our tests had no ²H. Where water or a CH₃, NH₃ or NH₄ group turns, a measured coupling is an average, and can be far smaller.", "The remaining notes are on the crystal's structure and ground state.", "In a crystal of molecules, the gap in r²SCAN+rVV10 was typically 35 to 45% narrower than by G₀W₀ in our tests."], "caution": "Some of these results are doubtful; see the notes after them.", "structure": {"cell": {"a": 4.378, "b": 4.568, "c": 8.14, "alpha": 76.91, "beta": 76.28, "gamma": 83.24}, "sites": [["C", "1a", 0, 0, 0], ["C", "1a", 0.0296, 0.6676, 0.5794], ["C", "1a", 0.1025, 0.7516, 0.1395], ["C", "1a", 0.1661, 0.8727, 0.2879], ["C", "1a", 0.2355, 0.6337, 0.4338], ["C", "1a", 0.8161, 0.9296, 0.5378], ["H", "1a", 0.3434, 0.4577, 0.0101], ["H", "1a", 0.3563, 1.0268, 0.2362], ["H", "1a", 0.3926, 0.1144, 0.8319], ["H", "1a", 0.426, 0.4615, 0.4195], ["H", "1a", 0.7923, 0.131, 0.056], ["H", "1a", 0.9122, 0.5972, 0.1916], ["H", "1a", 0.9359, 0.8963, 0.9052], ["H", "1a", 1.0174, 0.5326, 0.708], ["O", "1a", 0.2377, 0.2045, 0.9173], ["O", "1a", 0.3907, 0.5993, 0.0741], ["O", "1a", 0.599, 0.0491, 0.6287], ["O", "1a", 0.8924, 0.0432, 0.3643]], "relaxed_in": "r²SCAN+rVV10", "starting_structure": "a measured one from the Crystallography Open Database"}, "values": {"sites": {"C1": {"Vzz_1e21_V_per_m2": 3.92, "asymmetry": 0.18}, "C2": {"Vzz_1e21_V_per_m2": 2.34, "asymmetry": 0.8}, "C3": {"Vzz_1e21_V_per_m2": 2.98, "asymmetry": 0.51}, "C4": {"Vzz_1e21_V_per_m2": 4.44, "asymmetry": 0.1}, "C5": {"Vzz_1e21_V_per_m2": 4.2, "asymmetry": 0.36}, "C6": {"Vzz_1e21_V_per_m2": -3.69, "asymmetry": 0.71}, "H1": {"Vzz_1e21_V_per_m2": 3.16, "asymmetry": 0.18, "isotope": "2H", "quadrupole_coupling_size_MHz": 0.218, "highest_NQR_line_MHz": 0.173}, "H2": {"Vzz_1e21_V_per_m2": 2.59, "asymmetry": 0.07, "isotope": "2H", "quadrupole_coupling_size_MHz": 0.179, "highest_NQR_line_MHz": 0.137}, "H3": {"Vzz_1e21_V_per_m2": 3.53, "asymmetry": 0.16, "isotope": "2H", "quadrupole_coupling_size_MHz": 0.244, "highest_NQR_line_MHz": 0.193}, "H4": {"Vzz_1e21_V_per_m2": 2.84, "asymmetry": 0.01, "isotope": "2H", "quadrupole_coupling_size_MHz": 0.196, "highest_NQR_line_MHz": 0.148}, "H5": {"Vzz_1e21_V_per_m2": 2.7, "asymmetry": 0.08, "isotope": "2H", "quadrupole_coupling_size_MHz": 0.186, "highest_NQR_line_MHz": 0.143}, "H6": {"Vzz_1e21_V_per_m2": 2.54, "asymmetry": 0.06, "isotope": "2H", "quadrupole_coupling_size_MHz": 0.176, "highest_NQR_line_MHz": 0.134}, "H7": {"Vzz_1e21_V_per_m2": 2.67, "asymmetry": 0.06, "isotope": "2H", "quadrupole_coupling_size_MHz": 0.185, "highest_NQR_line_MHz": 0.141}, "H8": {"Vzz_1e21_V_per_m2": 2.83, "asymmetry": 0.04, "isotope": "2H", "quadrupole_coupling_size_MHz": 0.195, "highest_NQR_line_MHz": 0.149}, "O1": {"Vzz_1e21_V_per_m2": -16.2, "asymmetry": 0.9, "Vzz_axis": "at 90° to the line to its nearest atom, an H", "isotope": "17O", "quadrupole_coupling_size_MHz": 10.0, "highest_NQR_line_MHz": 2.69}, "O2": {"Vzz_1e21_V_per_m2": 16.2, "asymmetry": 0.99, "isotope": "17O", "quadrupole_coupling_size_MHz": 10.0, "highest_NQR_line_MHz": 2.65}, "O3": {"Vzz_1e21_V_per_m2": -13.8, "asymmetry": 0.27, "Vzz_axis": "at 87° to its shortest bond (to C)", "isotope": "17O", "quadrupole_coupling_size_MHz": 8.52, "highest_NQR_line_MHz": 2.52}, "O4": {"Vzz_1e21_V_per_m2": 14.6, "asymmetry": 0.57, "Vzz_axis": "at 37° to its shortest bond (to C)", "isotope": "17O", "quadrupole_coupling_size_MHz": 9.01, "highest_NQR_line_MHz": 2.56}}}, "ground_state": {"method": "r²SCAN+rVV10", "program": "dft", "energy_above_hull_meV_per_atom": 238, "magnetic_order": "none"}, "notes_on_the_results": {"notes": ["By Löwdin's projections, O1's p orbital along the axis of Vzz holds 1.91 electrons, and the two across it 1.50 each on average; O2's p orbital along the axis of Vzz holds 1.32 electrons, and the two across it 1.80 each on average; O4's p orbital along the axis of Vzz holds 1.28 electrons, and the two across it 1.70 each on average. These counts move charge from anions to cations, so they compare only between sites with like neighbours, and to about 0.03 electron. In our tests such counts followed large changes of a gradient, but not always those of about 10%.", "Where the asymmetry is near 1, Vzz's sign and axis say little.", "The remaining notes are on the crystal's structure and ground state.", "Its volume ends 7% smaller than in the measured structure from which it began. The calculation leaves out thermal and zero-point expansion.", "Another structure of this formula, a measured one (COD 2016736) in space group P2_1/c, made of separate C₆H₈O₄ molecules whose atoms are bonded differently, lies 70 meV per atom below the crystal."]}, "run_times": {"this_property": ["r²SCAN+rVV10 single point with electric field gradients (18 atoms, 280 k-points): 9 s on 16 vCPUs (AMD EPYC).", "r²SCAN+rVV10 single point (18 atoms, 280 k-points): 7 s on 16 vCPUs (AMD EPYC).", "Together these used 4.3 vCPU-minutes."]}}